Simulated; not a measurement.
{"formula": "TiFeAl", "space_group": "Pnma", "property": "relaxed structure and formation energy", "method": {"name": "r²SCAN", "program": "dft", "known_error": "On magnetic metals in our tests, it missed measured formation enthalpies by 0.08 eV per atom and volumes by 2% on average. Its competing phases and elements may have used any of our builds. Put on one zero, their energies agreed within 0.13 meV per atom in nine of ten, but about one magnetic run in fifty ended in another state."}, "notes": ["A learned potential took the relaxation's first steps, and DFT finished it. No distortion of lower symmetry was looked for, except any that an order of spins or orbitals brings, so the crystal may be unstable against one.", "The hull is built from a list of measured and predicted phases of these elements, in the same method. Most of those were relaxed by a learned potential and then loosely by DFT, which in a few left the potential's cell as it was.", "In our tests the cohesive energies of 22 transition metals missed by 0.4 eV per atom on average, and a compound carries its elements' errors in proportion.", "The states at the Fermi level are averaged over about 0.1 eV.", "The formation energy is relative to ω-Ti (lower in r²SCAN than its usual form), ferromagnetic bcc Fe and fcc Al.", "r²SCAN puts the magnetic metals Cr, Fe and Co too low in energy beside many of their compounds, so one that has been made can seem unstable, most of all where that element is among its competing phases. In our tests, the formation energies of CoSb, Co₂P, Zr₂Co, HfCo₂, FeGe, FeSi and Cr₃Si lay about 0.1 to 0.2 eV per atom above measured ones, but those of Pt's alloys with Cr or Fe (CrPt₃, FePt, FePt₃ and Fe₃Pt) lay about as far below.", "r²SCAN can give a metal moments that are too large, or that the real one lacks, and can choose the wrong order."], "structure": {"cell": {"a": 5.37, "b": 4.176, "c": 7.575}, "sites": [["Ti", "4c", 0.0271, 0.25, 0.2223], ["Fe", "4c", 0.1828, 0.25, 0.9078], ["Al", "4c", 0.181, 0.25, 0.5734]], "relaxed_in": "r²SCAN", "before_relaxation": {"source": "a calculated one from the Open Quantum Materials Database", "space_group": "Pnma", "cell": {"a": 5.274, "b": 4.165, "c": 7.439}, "sites": [["Ti", "4c", 0.0221, 0.25, 0.2161], ["Fe", "4c", 0.1761, 0.25, 0.9156], ["Al", "4c", 0.1719, 0.25, 0.5739]]}}, "values": {"formation_energy_eV_per_atom": -0.293, "energy_above_hull_meV_per_atom": 71, "cohesive_energy_eV_per_atom": 4.61, "band_gap_eV": 0.0, "states_at_fermi_level_per_eV_per_atom": 0.44, "unenhanced_sommerfeld_coefficient_mJ_per_K2_per_mol_of_atoms": 1.05, "density_g_per_cm3": 5.11, "volume_Å3_per_atom": 14.16, "magnetic_order": "ferrimagnetic", "kind_of_order_is_decided_in_this_method": true, "net_moment_μB_per_formula_unit": 0.94, "dimensions_of_bonding": 3, "is_polar": false, "nearest_neighbours_Å": {"Fe–Al": 2.53, "Ti–Fe": 2.53}, "neighbours": {"Ti": "5 Fe (1 at 2.53, 2 at 2.57 and 2 at 2.96 Å), 2 Ti at 2.72 Å and 6 Al at 2.78 to 2.91 Å", "Fe": "5 Ti (1 at 2.53, 2 at 2.57 and 2 at 2.96 Å) and 5 Al at 2.53 to 2.70 Å", "Al": "5 Fe at 2.53 to 2.70 Å, 6 Ti at 2.78 to 2.91 Å and 2 Al at 3.06 Å"}, "shortest_distances_of_other_pairs_Å": {"Fe–Fe": 3.19}, "lowest_mixture_of_other_formulas": [{"formula": "Ti2Fe3Al", "space_group": "P6_3/mmc", "share_of_atoms": 0.667, "formation_energy_eV_per_atom": -0.31, "structure_is_by_analogy": true}, {"formula": "TiAl2", "space_group": "I4_1/amd", "share_of_atoms": 0.333, "formation_energy_eV_per_atom": -0.471, "structure_is_from": "the Materials Project"}], "energy_above_that_mixture_meV_per_atom": 71}, "notes_on_the_results": {"notes": ["Another structure of this formula, one from the Materials Project in space group Amm2, lies 46 meV per atom below the crystal. That structure has a formation energy of −0.339 eV per atom and 14.3 Å³ per atom, and is listed with 12 atoms in its primitive cell. On its own mesh of k-points, that structure's gap is zero in r²SCAN."]}, "run_times": {"relaxation_and_ground_state": ["The learned potential PET-OMat, first guess at the structure, which DFT may not use (12 atoms): 9 s on 4 vCPUs (AMD EPYC).", "r²SCAN single point (12 atoms, 72 k-points, spin-polarised): 16 s on 4 vCPUs (AMD EPYC).", "r²SCAN single point, 2 runs (12 atoms, spin-polarised, light settings): 21 s (280 k-points) and 33 s (240 k-points) on 16 vCPUs (Intel Xeon).", "r²SCAN relaxation, 3 runs (spin-polarised): from 19 s (12 atoms, 240 k-points, 7 steps) to 45 s (24 atoms, 120 k-points, 7 steps) on 16 vCPUs (Intel Xeon), summing to 1.8 min.", "r²SCAN single point (12 atoms, 280 k-points, light settings): 15 s on 4 vCPUs (AMD EPYC).", "r²SCAN single point, 23 runs (spin-polarised): from 8 s (12 atoms, 240 k-points, light settings) to 27 s (24 atoms, 144 k-points, light settings) on 16 vCPUs, summing to 5.7 min.", "r²SCAN single point with band energies (12 atoms, 560 k-points, bands at 240 k-points, spin-polarised): 23 s on 16 vCPUs (Intel Xeon).", "Together these used 2.4 vCPU-hours."]}}